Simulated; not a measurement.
{"fragment": "Ni(cyclo[CCHCHCHCH])(CH2CHCH2)", "formula": "NiC8H9", "face": "NiSi(111)", "about": "Part of a network of reactions for the thermal atomic layer deposition of NiSi on itself. The slab was cut from the crystal at rev-vdW-DF2's lattice (a = 5.156, b = 3.364, c = 5.600 Å), and is 8.2 Å thick, with its lowest 57% of atoms held and Ni and Si outermost. In rev-vdW-DF2 it had the lowest surface energy, by only 1 to 3%, of 39 endings of 9 low-index faces that aren't polar, each in its smallest cell, at chemical potentials midway between those of the film's equilibria with its two neighbouring solids. In rev-vdW-DF2's tests of this slab with Cl, CO and an adatom, a finer k-mesh than the energies' moved an energy of adsorption by up to 0.01 eV (0.8%), a wider cell (where the site was the same) by 0.009 eV (0.7%), and more held layers by 0.03 eV (2.3%), where the percentages are of those energies' mean size.", "method": "Plane-wave PAW DFT. rev-vdW-DF2 made the structures and vibrations, from starts that learned potentials proposed, and r²SCAN+rVV10, optB88-vdW and RPBE are single points on those structures. optB88-vdW is close kin to rev-vdW-DF2, so their agreement shows little, and RPBE has no dispersion, so it binds large fragments too weakly. A star marks what is adsorbed. Each fragment is alone in its cell on a clean face, where a film that grows is crowded and rough. Energies are electronic, with no zero-point energy unless they say so. The slab is Ni42Si48, with its lowest 51 atoms held, in a cell of 1.16 nm² by 25 Å, with a dipole correction. Its k-mesh is 2×2 shifted for structures and 3×3 shifted for energies, which are extrapolated from a Gaussian smearing of 0.2 eV. Each energy had a search for lower electronic states. rev-vdW-DF2's also tested for a magnet, and the other methods have spin only where it found one. Free molecules and solids were relaxed in rev-vdW-DF2 too, in cells and meshes of their own, and each method has one cutoff for them and the slab. Atoms count as bonded within 1.22 times the sum of their covalent radii plus 0.1 Å, and hollows of different stacking aren't told apart. Wavenumbers are with the slab held still, so by the reduced mass the stretch of a bond to one of its atoms is too low, by up to about half where that atom is much the lighter.", "search": "The learned potential PET-MAD relaxed 112 starts, which were made by docking it at random sites. It then tried 96 changes to the lowest. Another learned potential relaxed 144 more starts. DFT relaxed 6 of the proposed structures. Its state came from none of those searches' starts, but from a second search or a saddle's descent.", "known_errors": ["Against 9 binding energies of H, O and small molecules on Ru, Rh and Ir, derived from measurements, the mean absolute error was 0.33 eV (29% of the mean size) in rev-vdW-DF2, 0.49 (43%) in r²SCAN+rVV10, 0.33 (29%) in optB88-vdW and 0.29 (25%) in RPBE. In rev-vdW-DF2, all of them were too strong. RPBE's error is mostly that of NH₃ and two alkanes, which it binds too weakly or not at all. In rev-vdW-DF2, 7 differences between them of over 0.2 eV (0.61 on average) were 25% off, and 100% had the right sign. So rev-vdW-DF2 missed our pass mark (0.2 eV and 25%, with differences under 50% off and 85% right in sign). Trends between faces are barely tested. No measured case had a halogen, a precursor or a large ligand, or was on Mo or a compound.", "In all 26 whole reactions that were checked against tabulated enthalpies (of metal halides, carbonyls and RuO₄), all four methods put the way from the gaseous precursor to the film too far uphill, by a mean 1.6 to 1.9 eV a molecule (47% to 57% of the mean size). Their spread doesn't show this error, and how it's shared among the steps is unknown.", "A random 75 early fragments were searched again, about three times as hard and from another seed. In rev-vdW-DF2 that found a state over 0.1 eV lower (3% of a mean formation energy) in 6 of them, by at most 0.8 eV. The larger ones among them had had about 50 to 65 starts on PET-MAD, where later ones have 112."], "first_starts_that_became_something_else_on_PET-MAD": {"Ni(cyclo[C(CH2CHCH2)CHCHCHCH])*": 4, "Ni(cyclo[C(CH(CH2)2)CHCHCHCH])*": 3, "Ni(CH2CHCH2)* + cyclo[CCHCHCHCH]*": 3, "Ni(cyclo[CCHCHCHCH])* + CH2CHCH2*": 2, "others": 4}, "formation_energy_eV": {"reaction": "Ni(solid) + 8 CH4(g) → Ni(cyclo[CCHCHCHCH])(CH2CHCH2)* + 11.5 H2(g)", "rev-vdW-DF2": 7.15, "r²SCAN+rVV10": 8.03, "optB88-vdW": 7.02, "RPBE": 9.3, "range": "2.28 eV, 29% of their mean size (1.01 eV without RPBE)", "signs": "agree"}, "in_rev-vdW-DF2": {"bonded": "Ni to 2 Ni and 3 Si; C to 1 Si (×2)", "bonds_to_the_slab_Å": {"Ni1–Si(s)": [2.28, 2.28, 2.58], "Ni1–Ni(s)": [2.61, 2.77], "C2–Si(s)": [1.94], "C10–Si(s)": [1.85]}, "own_bonds_Å": {"C2–C5": 1.48, "Ni1–C7": 2.27, "C5–C7": 1.37, "Ni1–C10": 2.08, "C10–C11": 1.46, "C11–C13": 1.39, "C13–C15": 1.43, "C10–C17": 1.46, "C15–C17": 1.38}, "bader_charge_e": -1.53, "bader_charges_e": {"Ni1": 0.04, "C2": -0.59, "C5": -0.04, "C7": -0.13, "C10": -0.88, "C11": -0.07, "C13": -0.05, "C15": -0.05, "C17": -0.06}, "work_function_eV": {"clean": 4.92, "with_it": 4.64}, "d_band_centre_of_the_bonded_atoms_when_clean_eV": -2.1, "largest_move_of_a_slab_atom_Å": 0.15, "poses_and_their_eV_above_it_on_the_structures_mesh": [["Ni to 2 Ni and 3 Si; C to 1 Si (×2)", 0.0], ["Ni to 1 Ni and 1 Si; C to 1 Si (×3)", 0.23], ["Ni to 1 Ni and 3 Si; C to 1 Si (×2)", 0.4], ["Ni to 1 Ni and 2 Si; C to 1 Si (×3)", 0.43], ["Ni to 1 Ni and 2 Si; C to 1 Si (×3)", 0.48], ["Ni to 2 Ni and 1 Si; C to 1 Si (×4)", 0.57]], "structure_Å": "Ni1 0.00 0.00 0.85; C2 -2.93 2.10 1.96; H3 -3.72 1.38 2.22; H4 -3.20 3.10 2.34; C5 -1.60 1.67 2.46; H6 -0.87 2.47 2.63; C7 -1.22 0.38 2.73; H8 -1.96 -0.42 2.68; H9 -0.32 0.20 3.32; C10 1.68 -0.73 1.84; C11 2.16 0.33 2.71; H12 2.57 1.28 2.38; C13 2.02 -0.09 4.03; H14 2.28 0.49 4.91; C15 1.48 -1.42 4.03; H16 1.25 -2.00 4.92; C17 1.28 -1.82 2.73; H18 0.88 -2.77 2.40; Ni(s) 1.46 0.74 -1.38; Si(s) -0.56 1.66 -0.60; Si(s) -0.83 -1.85 -0.20; Ni(s) -2.31 -0.04 -0.36; Si(s) 2.30 -0.90 0.10; Si(s) -2.89 2.25 0.02"}, "run_times": ["a search for a fragment's poses with the learned potential PET-MAD (108 atoms): 1,146 s on 16 vCPUs (AMD EPYC).", "relaxations with a learned potential, and not DFT (108 atoms): 32 s on one shared H100.", "rev-vdW-DF2 relaxation of a slab, 7 runs (90 to 108 atoms): 40 to 396 s each on 16 vCPUs (AMD EPYC).", "rev-vdW-DF2 single point on a slab, with a search for lower electronic states, 3 runs (90 to 108 atoms): 27 to 493 s each on 16 vCPUs (AMD EPYC).", "r²SCAN+rVV10 single point on a slab, with a search for lower electronic states, 2 runs (90 to 108 atoms): 126 to 137 s each on 16 vCPUs (AMD EPYC).", "optB88-vdW single point on a slab, with a search for lower electronic states, 2 runs (90 to 108 atoms): 44 to 64 s each on 16 vCPUs (AMD EPYC).", "RPBE single point on a slab, with a search for lower electronic states, 2 runs (90 to 108 atoms): 29 to 159 s each on 16 vCPUs (AMD EPYC, Intel Xeon).", "rev-vdW-DF2 force constants of an adsorbate by finite differences in the DFT code, 3 runs (108 atoms): 524 to 1,092 s each on 16 vCPUs (AMD EPYC, Intel Xeon)."]}